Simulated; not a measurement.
{"formula": "Ag4InF7", "space_group": "P-1", "property": "lattice thermal conductivity", "of": {"temperature_K": 300}, "method": {"name": "harmonic phonons by finite displacements in r²SCAN", "program": "Our DFT code for the forces and phonopy 4.13 for the interpolation, with our own scripts for the force constants and sums", "known_error": "In our tests of r²SCAN, 11 of 136 crystals with a measured structure had an imaginary mode, and in 7 crystals whose lowest mode was at 20i to 73i cm⁻¹, VASP's lay within 9 cm⁻¹ of it."}, "notes": ["Wavevectors q are in the reciprocal axes of the conventional cell.", "The remaining notes are on the crystal's structure and ground state.", "r²SCAN puts Cu's and Ag's filled d levels too high, so such a compound's gap is typically 1 to 2 eV too narrow, and can close."], "caution": "Some of these results are doubtful; see the notes after them.", "values": {"conductivity_W_per_m_K": null}, "structure": {"cell": {"a": 4.141, "b": 5.452, "c": 8.52, "alpha": 90.06, "beta": 97.98, "gamma": 114.43}, "sites": [["Ag", "2i", 0.3044, 0.6512, 0.7035], ["Ag", "2i", 0.52, 0.1956, 0.6236], ["In", "1a", 0, 0, 0], ["F", "1d", 0.5, 0, 0], ["F", "2i", -0.0067, 0.8282, 0.2185], ["F", "2i", 0.2355, 0.3676, 0.1292], ["F", "2i", -0.125, 0.702, 0.5402]], "relaxed_in": "r²SCAN", "starting_structure": "a calculated one from the Alexandria database"}, "ground_state": {"method": "r²SCAN", "program": "our DFT code", "energy_above_hull_meV_per_atom": 48, "magnetic_order": "none"}, "notes_on_the_results": {"notes": ["No conductivity was calculated, since the Boltzmann equation needs every phonon to be real.", "There are imaginary modes at 3 of the 8 wavevectors that were calculated. The lowest calculated mode is 29i cm⁻¹ at q = (1/2, 0, 1/2). It has 62% of its kinetic energy on F and 38% on Ag. F moves furthest. So the crystal would distort at 0 K, unless zero-point motion prevents it. Heat can make such a structure stable, which harmonic phonons can't show.", "The remaining notes are on the crystal's structure and ground state.", "The crystal's relaxation moved far from the starting structure."]}, "run_times": {"this_property": ["Our DFT code, r²SCAN single point, 178 runs: from 9 s (12 atoms, 320 k-points) to 2.0 min (24 atoms, 160 k-points) on 16 vCPUs, summing to 99 min.", "Our DFT code, r²SCAN DFPT permittivity and Born charges with their ground state (12 atoms, 224 k-points, further k-points of its own for the field's response): 2.9 min on 16 vCPUs (AMD EPYC).", "phonopy, phonon spectrum and thermal properties from given force constants (12 atoms): 5 s on 4 vCPUs (AMD EPYC).", "phonopy, phonon density of states from given force constants (12 atoms): 3 s on 4 vCPUs (AMD EPYC).", "Together these used 27 vCPU-hours."]}}